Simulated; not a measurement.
{"material": "amorphous AlScO₃ on In₂AsP", "family": "amorphous insulators on silicon, germanium and other cubic channels", "design": {"channel": "In2AsP", "host": "Al", "guest": "Sc", "share": 0.5, "nitrogen": 0}, "what": "one periodic stack of amorphous AlScO₃ and In₂AsP(001), with two interfaces", "formula": "Al33In48Sc33As20O111P20", "method": "A stack is periodic, with two abrupt interfaces on In₂AsP(001), and has no native oxide, interlayer, hydrogen or fixed charge. Both of the channel's faces end in In. The insulator has just enough extra anions to take the electrons of the faces' cut bonds. The channel is an unstrained, ordered cell of eight atoms, and not a random alloy. The insulator was melted and quenched between the faces by the learned potential PET-MAD, with every mass set to 25 u, under restraints that keep the channel whole, its back bonds free of anions, the anions apart and the film unpolarised. Then r²SCAN relaxed it for up to about eight steps at one k-point, with the channel's inner planes held, and lined up the two sides by the potentials at their atoms. The insulator's edges are medians over 6 cells of the glass alone, which PET-MAD quenched and r²SCAN relaxed. They are from PBE0 with 1/ε∞ of exact exchange, in one snapshot of PET-MAD's zero-point and 300 K vibrations. The channel's edges are HSE06's at r²SCAN's lattice, with the valence edge raised as spin–orbit coupling raises r²SCAN's. The code is our DFT code, but for the channel's lattice and spin–orbit shift and the glass's ε∞, which are VASP's.", "check_against_measurements": {"summary": "This method failed its check, against internal photoemission from one group on 12 channels and photoemission from seven groups on silicon. Between channels, a change in the insulator's conduction edge over the channel's valence edge was 0.68 eV off (root mean square), where 0.5 was allowed and predicting no change gives 0.70. A change of insulator was 0.69 eV off for electrons, against 0.64, and 0.87 for holes, against 0.92. Without silica, both were about twice as far off as predicting no change. Against internal photoemission, the conduction edges of insulators other than silica lay 0.5 eV too low on silicon, on average, and 0.5 eV too high on germanium. Barriers for holes were 0.7 eV too high on average, and Al₂O₃'s and HfO₂'s on silicon 0.9 to 2.3 eV too high. Nine of the alloy channels weren't compared, SiGe among them. The channel's gap, which the barrier for electrons subtracts, is unchecked, as are the density, the permittivity and the bonds.", "properties": {}}, "caveats": ["The potential feels no long-range field, and it sets where the ions near the interface end up, and so the interface's dipole. Melting eight pairs again in r²SCAN moved their mean barriers by up to 0.7 eV, and the standard errors leave that out.", "A stack has a gap if r²SCAN gives it over 0.3 eV at its one k-point. The others are averaged in, and the mean is unsound if they are the majority.", "By our own rule, a cell is partly crystallised if its cations' strongest Bragg peak is over half a perfect crystal's. Glassy ones have 0.15 to 0.4 of it, and some lie between.", "The hybrid's gaps of these glasses can miss those of real films by about 2 eV either way. Silica's is 9.9 eV against a measured 8.9 (Afanas'ev and Stesmans, 2000)."], "this_stack": {"electron_barrier_ev": 3.156, "hole_barrier_ev": 2.632, "r2scan_gap_at_one_k_point_ev": 1.419}, "mean_of_all_stacks": {"electron_barrier_ev": 3.241, "hole_barrier_ev": 2.546, "percent_with_a_gap": 100.0}, "partly_crystallised": false, "strongest_bragg_peak_of_the_cations": 0.176, "mean_atom_of_the_channel_faces": {"bonds_to_insulator_anions": 2.312, "bonds_to_insulator_cations": 0.562, "bonds_along_the_face": 0.0, "share_with_under_four_bonds": 0.0}, "largest_force_left_ev_angstrom": 0.08, "quench_ps": 13.8, "structure_from_learned_potential": {"lattice_angstrom": [[12.012, 0.0, 0.0], [0.0, 12.012, 0.0], [0.0, 0.0, 31.983]], "sites_fractional": [["In", 0.0044, 0.9816, 0.4696], ["In", 0.2942, 0.268, 0.466], ["In", 0.0005, 0.4855, 0.4606], ["In", 0.2575, 0.7826, 0.4935], ["In", 0.4898, 0.9846, 0.4695], ["In", 0.7586, 0.2721, 0.4677], ["In", 0.4929, 0.4929, 0.4716], ["In", 0.766, 0.7757, 0.4674], ["P", 0.1458, 0.3765, 0.4204], ["As", 0.3864, 0.1218, 0.4188], ["P", 0.1453, 0.8742, 0.4266], ["As", 0.3647, 0.6343, 0.4296], ["P", 0.6259, 0.3837, 0.4223], ["As", 0.8788, 0.1235, 0.4268], ["P", 0.6256, 0.879, 0.4227], ["As", 0.8781, 0.6304, 0.4188], ["In", 0.0092, 0.2498, 0.3772], ["In", 0.2455, 0.0004, 0.3751], ["In", 0.0155, 0.7572, 0.3768], ["In", 0.2563, 0.5128, 0.3752], ["In", 0.5116, 0.2561, 0.3743], ["In", 0.7491, 0.0046, 0.3759], ["In", 0.4995, 0.7426, 0.378], ["In", 0.7477, 0.5038, 0.3742], ["P", 0.125, 0.125, 0.3286], ["As", 0.375, 0.375, 0.3286], ["P", 0.125, 0.625, 0.3286], ["As", 0.375, 0.875, 0.3286], ["P", 0.625, 0.125, 0.3286], ["As", 0.875, 0.375, 0.3286], ["P", 0.625, 0.625, 0.3286], ["As", 0.875, 0.875, 0.3286], ["In", 0.004, 0.0, 0.2817], ["In", 0.246, 0.25, 0.2817], ["In", 0.004, 0.5, 0.2817], ["In", 0.246, 0.75, 0.2817], ["In", 0.504, 0.0, 0.2817], ["In", 0.746, 0.25, 0.2817], ["In", 0.504, 0.5, 0.2817], ["In", 0.746, 0.75, 0.2817], ["P", 0.125, 0.375, 0.2347], ["As", 0.375, 0.125, 0.2347], ["P", 0.125, 0.875, 0.2347], ["As", 0.375, 0.625, 0.2347], ["P", 0.625, 0.375, 0.2347], ["As", 0.875, 0.125, 0.2347], ["P", 0.625, 0.875, 0.2347], ["As", 0.875, 0.625, 0.2347], ["In", 0.004, 0.25, 0.1878], ["In", 0.246, 0.0, 0.1878], ["In", 0.004, 0.75, 0.1878], ["In", 0.246, 0.5, 0.1878], ["In", 0.504, 0.25, 0.1878], ["In", 0.746, 0.0, 0.1878], ["In", 0.504, 0.75, 0.1878], ["In", 0.746, 0.5, 0.1878], ["P", 0.125, 0.125, 0.1408], ["As", 0.375, 0.375, 0.1408], ["P", 0.125, 0.625, 0.1408], ["As", 0.375, 0.875, 0.1408], ["P", 0.625, 0.125, 0.1408], ["As", 0.875, 0.375, 0.1408], ["P", 0.625, 0.625, 0.1408], ["As", 0.875, 0.875, 0.1408], ["In", 0.0005, 0.0004, 0.0923], ["In", 0.2419, 0.2533, 0.096], ["In", 0.0075, 0.5011, 0.0934], ["In", 0.2564, 0.7383, 0.0936], ["In", 0.5059, 0.0003, 0.0968], ["In", 0.7515, 0.2442, 0.0938], ["In", 0.5087, 0.4998, 0.0916], ["In", 0.7471, 0.7517, 0.0915], ["P", 0.1395, 0.3828, 0.0465], ["As", 0.372, 0.1254, 0.0524], ["P", 0.1242, 0.864, 0.0511], ["As", 0.3836, 0.6208, 0.0415], ["P", 0.6319, 0.3658, 0.0471], ["As", 0.8741, 0.1276, 0.0392], ["P", 0.6313, 0.8958, 0.0478], ["As", 0.8787, 0.6184, 0.0429], ["In", 0.0092, 0.2704, 0.0019], ["In", 0.2695, 0.9707, 0.0118], ["In", 0.0277, 0.7298, 0.9988], ["In", 0.2699, 0.4767, 0.99], ["In", 0.4868, 0.2519, 0.0033], ["In", 0.7078, 0.0431, 0.9914], ["In", 0.5087, 0.7713, 0.003], ["In", 0.7741, 0.4625, 0.9999], ["O", 0.3903, 0.293, 0.7483], ["O", 0.8366, 0.2383, 0.7311], ["O", 0.2139, 0.207, 0.8878], ["O", 0.7106, 0.45, 0.5484], ["Sc", 0.075, 0.1899, 0.6986], ["O", 0.0935, 0.2624, 0.5817], ["Sc", 0.1201, 0.7183, 0.6839], ["Al", 0.595, 0.0769, 0.6326], ["O", 0.1486, 0.5927, 0.9703], ["O", 0.9615, 0.7719, 0.573], ["Al", 0.9914, 0.6717, 0.7891], ["Al", 0.5351, 0.2637, 0.7526], ["O", 0.9025, 0.8504, 0.9729], ["Sc", 0.7513, 0.8801, 0.6884], ["Sc", 0.0677, 0.9004, 0.578], ["Sc", 0.6961, 0.6156, 0.5475], ["O", 0.4248, 0.9532, 0.9014], ["O", 0.0855, 0.5632, 0.8074], ["Sc", 0.2646, 0.3805, 0.7672], ["O", 0.1237, 0.8021, 0.9479], ["O", 0.2174, 0.1181, 0.6762], ["Al", 0.8453, 0.652, 0.8704], ["Al", 0.2403, 0.3489, 0.8766], ["O", 0.266, 0.7433, 0.7466], ["O", 0.2924, 0.9729, 0.7807], ["O", 0.1771, 0.2297, 0.5102], ["Sc", 0.3273, 0.5405, 0.646], ["Sc", 0.4011, 0.3888, 0.5751], ["O", 0.5549, 0.7512, 0.8899], ["Sc", 0.8988, 0.0161, 0.8565], ["O", 0.8317, 0.5957, 0.5957], ["Al", 0.3756, 0.6399, 0.7256], ["Al", 0.6257, 0.7086, 0.7363], ["Al", 0.3108, 0.8837, 0.9262], ["Sc", 0.8965, 0.3931, 0.754], ["Al", 0.8847, 0.7228, 0.616], ["Al", 0.2939, 0.8857, 0.7363], ["O", 0.057, 0.0122, 0.53], ["O", 0.4865, 0.2981, 0.8935], ["O", 0.9971, 0.8861, 0.8803], ["O", 0.7021, 0.1688, 0.6228], ["Al", 0.1103, 0.8132, 0.8593], ["O", 0.9462, 0.0786, 0.9159], ["O", 0.1269, 0.3434, 0.715], ["O", 0.8611, 0.6185, 0.5145], ["Al", 0.9624, 0.7244, 0.5202], ["Sc", 0.8546, 0.4939, 0.644], ["O", 0.7074, 0.9874, 0.7666], ["O", 0.6927, 0.9294, 0.9426], ["O", 0.4902, 0.5471, 0.9052], ["Sc", 0.3357, 0.192, 0.6389], ["Al", 0.8457, 0.2865, 0.8283], ["O", 0.7214, 0.3875, 0.6456], ["O", 0.5122, 0.1144, 0.7518], ["O", 0.5528, 0.962, 0.6015], ["O", 0.8879, 0.7211, 0.8255], ["O", 0.9471, 0.4872, 0.7035], ["O", 0.8696, 0.3365, 0.5852], ["O", 0.5663, 0.2646, 0.8067], ["O", 0.2909, 0.4307, 0.9186], ["O", 0.6732, 0.2292, 0.5212], ["O", 0.1345, 0.8269, 0.6353], ["Al", 0.9857, 0.3006, 0.6146], ["Sc", 0.773, 0.8504, 0.7972], ["Al", 0.0661, 0.5309, 0.8613], ["O", 0.4103, 0.7802, 0.5912], ["Al", 0.5046, 0.7646, 0.8059], ["Al", 0.8644, 0.4262, 0.9151], ["O", 0.0302, 0.1016, 0.7513], ["O", 0.5832, 0.0925, 0.8774], ["O", 0.4777, 0.7232, 0.7529], ["O", 0.4488, 0.536, 0.6922], ["O", 0.6447, 0.0144, 0.6812], ["O", 0.6301, 0.5591, 0.7467], ["O", 0.8812, 0.3787, 0.4869], ["Al", 0.5138, 0.0363, 0.7063], ["O", 0.9514, 0.6822, 0.6628], ["O", 0.5239, 0.2737, 0.5793], ["Sc", 0.6496, 0.6192, 0.9152], ["O", 0.8799, 0.3108, 0.8813], ["Al", 0.1371, 0.3472, 0.5397], ["Sc", 0.4568, 0.8216, 0.6559], ["Al", 0.5117, 0.1601, 0.9184], ["O", 0.3846, 0.1682, 0.9486], ["Sc", 0.6133, 0.4811, 0.6919], ["O", 0.2222, 0.8637, 0.5592], ["O", 0.9122, 0.3797, 0.9656], ["O", 0.1788, 0.5602, 0.6845], ["O", 0.9186, 0.9475, 0.7958], ["O", 0.487, 0.0801, 0.524], ["Al", 0.0645, 0.1863, 0.7956], ["O", 0.7595, 0.5777, 0.6842], ["O", 0.3905, 0.1352, 0.8296], ["O", 0.32, 0.9238, 0.632], ["O", 0.7797, 0.3947, 0.8004], ["O", 0.4316, 0.5383, 0.5957], ["O", 0.507, 0.9062, 0.8229], ["Al", 0.1898, 0.9718, 0.6542], ["O", 0.6199, 0.3178, 0.7135], ["O", 0.1026, 0.0312, 0.6137], ["Sc", 0.6975, 0.3087, 0.582], ["O", 0.4386, 0.3269, 0.503], ["O", 0.7226, 0.5764, 0.8591], ["Sc", 0.5936, 0.9178, 0.8882], ["O", 0.9348, 0.5404, 0.8867], ["Al", 0.8755, 0.6422, 0.7139], ["O", 0.656, 0.7121, 0.9727], ["O", 0.1995, 0.2252, 0.7837], ["O", 0.3145, 0.1154, 0.583], ["O", 0.4763, 0.1246, 0.6617], ["O", 0.1033, 0.7797, 0.806], ["O", 0.7392, 0.4826, 0.9366], ["O", 0.0531, 0.464, 0.5278], ["O", 0.391, 0.695, 0.8334], ["O", 0.2147, 0.0036, 0.9473], ["Sc", 0.3924, 0.9615, 0.567], ["O", 0.7076, 0.7891, 0.5284], ["Sc", 0.1572, 0.1189, 0.561], ["O", 0.5982, 0.6932, 0.5897], ["O", 0.3266, 0.7228, 0.9207], ["O", 0.4154, 0.9287, 0.7087], ["O", 0.7881, 0.8321, 0.6276], ["O", 0.5443, 0.5942, 0.5199], ["O", 0.2562, 0.4254, 0.5479], ["O", 0.7772, 0.758, 0.7333], ["Sc", 0.8775, 0.4605, 0.5419], ["Sc", 0.1923, 0.5826, 0.5489], ["Sc", 0.6339, 0.0786, 0.8157], ["Sc", 0.6636, 0.8392, 0.5839], ["Al", 0.2636, 0.7862, 0.6065], ["Sc", 0.0203, 0.9097, 0.7471], ["O", 0.6474, 0.7315, 0.7965], ["Sc", 0.847, 0.0799, 0.7564], ["O", 0.9735, 0.3022, 0.7975], ["O", 0.3324, 0.3642, 0.8329], ["O", 0.7346, 0.9411, 0.8493], ["O", 0.1335, 0.6612, 0.8783], ["Al", 0.7677, 0.8063, 0.955], ["O", 0.9507, 0.2243, 0.659], ["O", 0.3312, 0.6519, 0.5286], ["Sc", 0.7548, 0.2467, 0.6762], ["O", 0.1653, 0.9097, 0.7076], ["O", 0.2344, 0.8826, 0.8735], ["O", 0.1023, 0.6883, 0.5098], ["O", 0.3765, 0.8691, 0.9786], ["Sc", 0.7272, 0.5546, 0.7977], ["O", 0.8936, 0.9587, 0.7115], ["Al", 0.4581, 0.6562, 0.5623], ["O", 0.877, 0.5744, 0.7675], ["Al", 0.4368, 0.4184, 0.9221], ["Al", 0.5277, 0.2186, 0.5277], ["O", 0.919, 0.8378, 0.4887], ["O", 0.3076, 0.5425, 0.7635], ["O", 0.2213, 0.6408, 0.6054], ["O", 0.5997, 0.161, 0.9643], ["O", 0.6009, 0.7857, 0.6879], ["Al", 0.2426, 0.1495, 0.9372], ["O", 0.3304, 0.3581, 0.6313], ["O", 0.3419, 0.7116, 0.673], ["O", 0.7952, 0.7242, 0.9121], ["Sc", 0.0205, 0.94, 0.938], ["Sc", 0.3342, 0.134, 0.7714], ["Al", 0.4309, 0.6744, 0.8866], ["O", 0.4361, 0.4032, 0.9773], ["O", 0.7959, 0.1489, 0.8187], ["Sc", 0.3606, 0.9708, 0.8427], ["Al", 0.1884, 0.68, 0.9297], ["O", 0.0262, 0.4334, 0.6323], ["O", 0.0043, 0.7292, 0.7366], ["O", 0.0265, 0.1265, 0.8429], ["Sc", 0.2396, 0.6604, 0.8001], ["O", 0.1041, 0.3949, 0.8716], ["Sc", 0.0333, 0.2171, 0.8962], ["Al", 0.4492, 0.2715, 0.8397], ["O", 0.1156, 0.2093, 0.9569], ["O", 0.3897, 0.8904, 0.5072], ["Al", 0.08, 0.4545, 0.6829]]}, "structure_after_r2scan": {"lattice_angstrom": [[12.012, 0.0, 0.0], [0.0, 12.012, 0.0], [0.0, 0.0, 31.983]], "sites_fractional": [["In", 0.9957, 0.9742, 0.4697], ["In", 0.2839, 0.2676, 0.4659], ["In", 0.988, 0.4892, 0.4644], ["In", 0.2475, 0.7771, 0.4938], ["In", 0.4804, 0.9816, 0.4697], ["In", 0.7537, 0.2688, 0.4697], ["In", 0.4852, 0.4831, 0.4709], ["In", 0.7576, 0.7721, 0.4656], ["P", 0.1373, 0.381, 0.4222], ["As", 0.3792, 0.1209, 0.4194], ["P", 0.1402, 0.8704, 0.4267], ["As", 0.3628, 0.6309, 0.4297], ["P", 0.6233, 0.3791, 0.4224], ["As", 0.8752, 0.1213, 0.4275], ["P", 0.6193, 0.8799, 0.4222], ["As", 0.8712, 0.6279, 0.4183], ["In", 0.0075, 0.249, 0.3785], ["In", 0.2422, 0.9977, 0.3755], ["In", 0.0121, 0.754, 0.3771], ["In", 0.2532, 0.5101, 0.3757], ["In", 0.5075, 0.2518, 0.3749], ["In", 0.7474, 0.0036, 0.3762], ["In", 0.4966, 0.7399, 0.378], ["In", 0.7437, 0.4996, 0.3741], ["P", 0.125, 0.125, 0.3286], ["As", 0.375, 0.375, 0.3286], ["P", 0.125, 0.625, 0.3286], ["As", 0.375, 0.875, 0.3286], ["P", 0.625, 0.125, 0.3286], ["As", 0.875, 0.375, 0.3286], ["P", 0.625, 0.625, 0.3286], ["As", 0.875, 0.875, 0.3286], ["In", 0.004, 0.0, 0.2817], ["In", 0.246, 0.25, 0.2817], ["In", 0.004, 0.5, 0.2817], ["In", 0.246, 0.75, 0.2817], ["In", 0.504, 0.0, 0.2817], ["In", 0.746, 0.25, 0.2817], ["In", 0.504, 0.5, 0.2817], ["In", 0.746, 0.75, 0.2817], ["P", 0.125, 0.375, 0.2347], ["As", 0.375, 0.125, 0.2347], ["P", 0.125, 0.875, 0.2347], ["As", 0.375, 0.625, 0.2347], ["P", 0.625, 0.375, 0.2347], ["As", 0.875, 0.125, 0.2347], ["P", 0.625, 0.875, 0.2347], ["As", 0.875, 0.625, 0.2347], ["In", 0.004, 0.25, 0.1878], ["In", 0.246, 0.0, 0.1878], ["In", 0.004, 0.75, 0.1878], ["In", 0.246, 0.5, 0.1878], ["In", 0.504, 0.25, 0.1878], ["In", 0.746, 0.0, 0.1878], ["In", 0.504, 0.75, 0.1878], ["In", 0.746, 0.5, 0.1878], ["P", 0.125, 0.125, 0.1408], ["As", 0.375, 0.375, 0.1408], ["P", 0.125, 0.625, 0.1408], ["As", 0.375, 0.875, 0.1408], ["P", 0.625, 0.125, 0.1408], ["As", 0.875, 0.375, 0.1408], ["P", 0.625, 0.625, 0.1408], ["As", 0.875, 0.875, 0.1408], ["In", 0.996, 0.0039, 0.0924], ["In", 0.2394, 0.2545, 0.0959], ["In", 0.0038, 0.5033, 0.0933], ["In", 0.2519, 0.7414, 0.0933], ["In", 0.5025, 0.0033, 0.0965], ["In", 0.7477, 0.2465, 0.0933], ["In", 0.5037, 0.5033, 0.0917], ["In", 0.7431, 0.7543, 0.0913], ["P", 0.1309, 0.3807, 0.0464], ["As", 0.3648, 0.1236, 0.0517], ["P", 0.1149, 0.8641, 0.0513], ["As", 0.3738, 0.6195, 0.0412], ["P", 0.6228, 0.3667, 0.0471], ["As", 0.863, 0.1247, 0.0381], ["P", 0.6237, 0.8954, 0.0467], ["As", 0.8693, 0.6166, 0.043], ["In", 0.9948, 0.2718, 0.0022], ["In", 0.2575, 0.9719, 0.011], ["In", 0.0141, 0.7315, 0.9996], ["In", 0.2556, 0.4759, 0.9901], ["In", 0.4768, 0.2535, 0.0034], ["In", 0.6943, 0.0424, 0.9894], ["In", 0.495, 0.7725, 0.0029], ["In", 0.7621, 0.4632, 0.9992], ["O", 0.3634, 0.2891, 0.7502], ["O", 0.7984, 0.2334, 0.7256], ["O", 0.1904, 0.203, 0.8877], ["O", 0.7073, 0.436, 0.5474], ["Sc", 0.0879, 0.1897, 0.7051], ["O", 0.083, 0.2583, 0.5805], ["Sc", 0.1014, 0.7187, 0.6853], ["Al", 0.5826, 0.0627, 0.6315], ["O", 0.133, 0.5915, 0.9716], ["O", 0.9505, 0.7616, 0.573], ["Al", 0.9689, 0.6669, 0.7886], ["Al", 0.5063, 0.2641, 0.7545], ["O", 0.8841, 0.848, 0.9727], ["Sc", 0.7338, 0.8676, 0.686], ["Sc", 0.056, 0.8924, 0.5786], ["Sc", 0.6874, 0.6016, 0.5465], ["O", 0.4023, 0.949, 0.901], ["O", 0.0642, 0.5596, 0.8072], ["Sc", 0.2382, 0.3798, 0.7673], ["O", 0.1047, 0.7995, 0.9469], ["O", 0.2189, 0.1102, 0.6774], ["Al", 0.8226, 0.6489, 0.8696], ["Al", 0.2163, 0.3451, 0.8775], ["O", 0.2399, 0.7403, 0.7444], ["O", 0.2714, 0.9665, 0.7804], ["O", 0.1662, 0.2215, 0.5089], ["Sc", 0.3075, 0.5335, 0.6448], ["Sc", 0.3929, 0.3846, 0.5738], ["O", 0.5333, 0.7481, 0.8904], ["Sc", 0.8754, 0.0119, 0.8559], ["O", 0.8205, 0.5827, 0.5962], ["Al", 0.3499, 0.6372, 0.7243], ["Al", 0.6017, 0.7064, 0.7366], ["Al", 0.2891, 0.8794, 0.926], ["Sc", 0.8639, 0.3851, 0.7507], ["Al", 0.8711, 0.7118, 0.6155], ["Al", 0.2737, 0.8826, 0.7354], ["O", 0.0456, 0.0035, 0.5302], ["O", 0.4635, 0.2943, 0.8931], ["O", 0.9747, 0.8825, 0.8799], ["O", 0.6861, 0.1585, 0.6225], ["Al", 0.0881, 0.8089, 0.8596], ["O", 0.9229, 0.0746, 0.9158], ["O", 0.1276, 0.3528, 0.7162], ["O", 0.8595, 0.6029, 0.5148], ["Al", 0.953, 0.7155, 0.5201], ["Sc", 0.8367, 0.4761, 0.6443], ["O", 0.6828, 0.9854, 0.7667], ["O", 0.6732, 0.9257, 0.942], ["O", 0.4682, 0.5441, 0.9041], ["Sc", 0.3269, 0.1865, 0.6368], ["Al", 0.8215, 0.2838, 0.8272], ["O", 0.6901, 0.3803, 0.6457], ["O", 0.4907, 0.1145, 0.7503], ["O", 0.5393, 0.9491, 0.6013], ["O", 0.8633, 0.7153, 0.8241], ["O", 0.9296, 0.4766, 0.7029], ["O", 0.859, 0.3308, 0.5932], ["O", 0.5414, 0.2606, 0.8077], ["O", 0.2696, 0.4266, 0.9191], ["O", 0.6653, 0.2183, 0.5216], ["O", 0.1225, 0.82, 0.6349], ["Al", 0.9857, 0.2951, 0.6181], ["Sc", 0.7497, 0.8487, 0.7963], ["Al", 0.0439, 0.5277, 0.8609], ["O", 0.3987, 0.7716, 0.5909], ["Al", 0.4801, 0.763, 0.8049], ["Al", 0.8444, 0.4227, 0.9141], ["O", 0.0027, 0.0943, 0.7512], ["O", 0.5582, 0.0886, 0.877], ["O", 0.4526, 0.7207, 0.7521], ["O", 0.4246, 0.5345, 0.6919], ["O", 0.6282, 0.0053, 0.6814], ["O", 0.6086, 0.5579, 0.7458], ["O", 0.88, 0.3685, 0.4899], ["Al", 0.4967, 0.0314, 0.7061], ["O", 0.9334, 0.6803, 0.6638], ["O", 0.5135, 0.2687, 0.5786], ["Sc", 0.6284, 0.6161, 0.9151], ["O", 0.8576, 0.3075, 0.8801], ["Al", 0.1297, 0.3395, 0.5385], ["Sc", 0.4399, 0.8175, 0.655], ["Al", 0.49, 0.1572, 0.9184], ["O", 0.3636, 0.1641, 0.9483], ["Sc", 0.5894, 0.4847, 0.6903], ["O", 0.2098, 0.8524, 0.5586], ["O", 0.897, 0.3783, 0.9643], ["O", 0.1606, 0.5635, 0.6844], ["O", 0.8942, 0.9442, 0.7955], ["O", 0.4784, 0.0727, 0.5249], ["Al", 0.0374, 0.1795, 0.795], ["O", 0.7435, 0.5672, 0.6834], ["O", 0.3641, 0.132, 0.8284], ["O", 0.3071, 0.9179, 0.6306], ["O", 0.7537, 0.3911, 0.7993], ["O", 0.4191, 0.5325, 0.5967], ["O", 0.4843, 0.9033, 0.8229], ["Al", 0.1791, 0.9683, 0.6539], ["O", 0.5813, 0.3252, 0.7147], ["O", 0.0945, 0.0254, 0.6129], ["Sc", 0.6881, 0.2975, 0.5823], ["O", 0.4327, 0.3189, 0.5015], ["O", 0.6991, 0.5754, 0.8585], ["Sc", 0.5713, 0.9147, 0.8877], ["O", 0.9117, 0.537, 0.8855], ["Al", 0.8552, 0.6373, 0.7131], ["O", 0.6399, 0.7085, 0.9725], ["O", 0.17, 0.2143, 0.7777], ["O", 0.3033, 0.1079, 0.5819], ["O", 0.4688, 0.1211, 0.6606], ["O", 0.0807, 0.7757, 0.8063], ["O", 0.7207, 0.4799, 0.9364], ["O", 0.0465, 0.458, 0.5295], ["O", 0.3683, 0.6934, 0.833], ["O", 0.1949, 0.0, 0.9474], ["Sc", 0.3793, 0.9534, 0.5668], ["O", 0.6996, 0.773, 0.5266], ["Sc", 0.1447, 0.1124, 0.5604], ["O", 0.5881, 0.6815, 0.5878], ["O", 0.3056, 0.7196, 0.9202], ["O", 0.3964, 0.9257, 0.7081], ["O", 0.7712, 0.8199, 0.6252], ["O", 0.5335, 0.5766, 0.5212], ["O", 0.2511, 0.417, 0.5433], ["O", 0.7546, 0.751, 0.7328], ["Sc", 0.8745, 0.4502, 0.5459], ["Sc", 0.1844, 0.5741, 0.5468], ["Sc", 0.6128, 0.0772, 0.8156], ["Sc", 0.6497, 0.8278, 0.5813], ["Al", 0.2512, 0.7766, 0.6068], ["Sc", 0.998, 0.9083, 0.7473], ["O", 0.6228, 0.7302, 0.7958], ["Sc", 0.8224, 0.0761, 0.7529], ["O", 0.9454, 0.2949, 0.7935], ["O", 0.3056, 0.3587, 0.8334], ["O", 0.7118, 0.9391, 0.8488], ["O", 0.1112, 0.657, 0.8787], ["Al", 0.7497, 0.8033, 0.9546], ["O", 0.9812, 0.2182, 0.6631], ["O", 0.3237, 0.6453, 0.5272], ["Sc", 0.6914, 0.2412, 0.6788], ["O", 0.1456, 0.9099, 0.7067], ["O", 0.2113, 0.8797, 0.8735], ["O", 0.0917, 0.6778, 0.5074], ["O", 0.359, 0.8652, 0.9781], ["Sc", 0.7061, 0.5532, 0.7968], ["O", 0.8689, 0.949, 0.7116], ["Al", 0.4475, 0.6471, 0.5623], ["O", 0.8558, 0.5682, 0.766], ["Al", 0.4161, 0.4154, 0.9213], ["Al", 0.5193, 0.2112, 0.5274], ["O", 0.9104, 0.8295, 0.4884], ["O", 0.2849, 0.5411, 0.7635], ["O", 0.2099, 0.6319, 0.6032], ["O", 0.5824, 0.1594, 0.9632], ["O", 0.5814, 0.7772, 0.6871], ["Al", 0.222, 0.1458, 0.9369], ["O", 0.3161, 0.3517, 0.6287], ["O", 0.3224, 0.7103, 0.671], ["O", 0.775, 0.7218, 0.9113], ["Sc", 0.0002, 0.9374, 0.9376], ["Sc", 0.3119, 0.1279, 0.7698], ["Al", 0.4096, 0.672, 0.8861], ["O", 0.4209, 0.4012, 0.9763], ["O", 0.7732, 0.1463, 0.8173], ["Sc", 0.3375, 0.9676, 0.8426], ["Al", 0.1685, 0.676, 0.9298], ["O", 0.0171, 0.4328, 0.6325], ["O", 0.9825, 0.7264, 0.7371], ["O", 0.0025, 0.125, 0.843], ["Sc", 0.2166, 0.6587, 0.7992], ["O", 0.0807, 0.3915, 0.8718], ["Sc", 0.0097, 0.2131, 0.8968], ["Al", 0.4228, 0.2668, 0.8398], ["O", 0.0954, 0.2052, 0.9568], ["O", 0.3801, 0.8849, 0.5066], ["Al", 0.0657, 0.4538, 0.6836]]}, "definitions": "The barrier for holes is the channel's valence edge less the insulator's, and that for electrons is the insulator's conduction edge less the channel's. By our own rule, the glass's valence edge passes over one filled level for every 20 anions, which in oxides usually puts it 0.2 to 0.7 eV under the highest, and with nitrogen can put it further. Its conduction edge passes over up to as many empty levels that are spread over fewer than ten atoms.", "run_times": ["r²SCAN and HSE06 on the channel's crystal in our DFT code (8 atoms): 118 s on 16 vCPUs (AMD EPYC).", "melt, quench and vibrations of the glass with PET-MAD, 6 runs (115 atoms): 2,733 to 3,621 s each on 4 vCPUs (AMD EPYC).", "r²SCAN relaxation of the glass in our DFT code, 6 runs (115 atoms): 91 to 997 s each on 16 vCPUs (AMD EPYC, Intel Xeon).", "levels of the glass in our DFT code, once with HSE06 and twice with dielectric-dependent PBE0, 6 runs (115 atoms): 231 to 349 s each on 16 vCPUs (AMD EPYC, Intel Xeon).", "melt and quench of the insulator on the channel with PET-MAD, 10 runs (265 atoms): 601 to 2,097 s each on 16 vCPUs (AMD EPYC, Intel Xeon).", "r²SCAN relaxation of the stack in our DFT code, 10 runs (265 atoms): 243 to 558 s each on 16 vCPUs (AMD EPYC, Intel Xeon)."]}